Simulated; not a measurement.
{"property": "core-level binding energies and their shifts (XPS)", "surface": "bare InP(110)", "species": "Hhfac (hexafluoroacetylacetone (enol)), adsorbed whole. 1 of its O is bonded to 1 In of the surface; 1 of its C is bonded to 1 P of the surface.", "structure_from": "r²SCAN+rVV10 in our DFT code relaxed it, after a search with a learned potential. It's the lowest structure found in which the adsorbate stays whole, and its reactions, which may lead lower, weren't searched for. In that functional it lies at -1.25 eV from the clean slab and the free adsorbate.", "series": ["Core levels after adsorption of Hhfac on the bare (110) faces of zinc-blende semiconductors, changing the compound"], "slab": "The slab was cut from the bulk crystal, with 5 atomic layers and a bare, relaxed back. The lowest 2 are held. Here its cell has 30 In, 30 P, 2 O, 5 C, 6 F and 2 H in all, on 1.47 nm², which makes 0.68 of the added species per nm².", "definition": "A binding energy is the energy that takes one electron out of that atom's core shell, with the other electrons relaxed and the nuclei held, as in the main line of an X-ray photoelectron spectrum (XPS). It counts from the clean face's vacuum level, with the substrate's own lines held where they are on the clean face, as spectra are aligned in practice. A measured spectrum counts from the sample's Fermi level, and so lies several eV lower, so it's the distances between the lines here, the substrate's included, that compare with one. A shift is this line less the other, so that a positive one is a higher binding energy. Its initial-state part is the change in the depth of the shell's Kohn–Sham level without a hole, and its final-state part is the rest, which is negative where the hole is better screened. Satellites, multiplets and vibrations are left out.", "method": "Plane-wave PAW DFT in VASP 6.6.1, in r²SCAN, HSE06 and PBEsol, all on that one structure, with a cutoff of 450 eV, real-space projectors, Gaussian smearing of 0.05 eV, a shifted 2×2 mesh, and the Coulomb kernel cut off across the vacuum. The PAW files are In_d, P_GW, O, C, F and H. Each energy is the difference of two self-consistent total energies, with and without the hole (ΔSCF). The hole is spherical and has no spin, and the rest of the core is frozen. The runs have no spin. The electron leaves the slab. Our own classical correction turns the thin slab, with a hole in every cell, into a thick solid with one hole. It treats the hole as a charge in a layered dielectric (after Komsa and Pasquarello, Phys. Rev. Lett. 110, 095505, 2013), whose permittivity is the slab's own answer to a field in r²SCAN. With a hole the bands' fillings are held, with few or no empty bands, so VASP's warnings of too few bands and of their order are expected. The energy is minimised until a step gains under 3 meV, or for at most 16 steps (twice, if those still gain over 30), in PBEsol from the ground state's orbitals, and then in each other functional from the last one's. That aims at the state which grows out of the ground state, though where the hole pulls an empty level down, electrons can drift into it. HSE06 took one point of that mesh, plus r²SCAN's change from there to the whole mesh. Charges are Bader's, from critic2, and count the hole's own. They're only a rough guide to a shift, since a hole makes its atom's basin swell, and the border between two atoms of one element moves easily. So a species' gain of Bader electrons overstates what the hole draws from the slab, most of all where its atom is bonded to the surface. A bond here is a distance within about 0.4 Å of the sum of two covalent radii.", "scale": "The calculation gives only differences, so each functional is made to match one measured line of each element, which no shift depends on: O 1s at 539.9 eV in H2O gas (as given by Ozaki et al., 2016); C 1s at 290.84 eV in CH4 gas (as given by Wang and Chong, 2025); F 1s at 694.31 eV in HF gas (as given by Beach, 1985); In 3d5/2 at 443.9 eV from the Fermi level in indium (as given by the X-Ray Data Booklet), with HSE06 made to match r²SCAN on InMe3 gas instead; P 2p3/2 at 137.04 eV in PH3 gas (our estimate from the 136.87 eV of Perry et al., 1974, on a later calibration). ", "known_errors": "Our lab check was on bare and ended faces of Si, Ge, diamond and SiC, small organic molecules on Si and Ge, and bare III–V faces. r²SCAN missed 31 measured shifts between two lines of one element in one sample by 0.12 eV on average, or 25% of their mean size (HSE06 by 0.12 eV and PBEsol by 0.14 eV), and by 0.6 at most, and had the right sign in 24 of the 25 of 0.2 eV or more. It missed 6 distances between lines of unlike elements by 0.17 eV on average, or 0.06% (HSE06 by 0.16 eV and PBEsol by 0.24 eV), and by 0.3 at most. In a change of those from one species or surface to another it missed by 0.23 eV, or 25% of the changes' mean size. That met our own marks. It had no case like this one, with such a species on this sort of substrate, so these values' errors may be larger. The scale of In is set in a metallic crystal, and carries over to other materials less well. On such scales r²SCAN's binding energies of gases were off from measurements by -0.1 to +0.1 eV for Sn, -1.2 to -0.3 eV for Ti, -1.1 to -0.3 eV for Cr, +0.3 to +0.4 eV for Fe and +0.2 to +0.9 eV for Co (at most 0.3%), and no other element was tested. A distance between such a line and another element's has that error too, and shifts between like compounds should be surer. On the molecules by which we chose the PAW files, r²SCAN's shifts differed on average from those of all-electron PySCF, whose whole core relaxes, by 0.03 eV for O (2%; 8 molecules; 0.05 eV in the final-state part alone), 0.05 eV for C (1%; 10 molecules; 0.03 eV in the final-state part alone), 0.03 eV for F (3%; 8 molecules; 0.01 eV in the final-state part alone), 0.04 eV for In (2%; 3 molecules; 0.08 eV in the final-state part alone) and 0.25 eV for P (7%; 6 molecules; 0.10 eV in the final-state part alone). In tests on a few insulators and semiconductors, a line moved by 0.03 eV on average and 0.16 at most with the holes twice as far apart, at the same coverage (21 holes, in PBEsol); by 0.03 eV on average and 0.10 at most with a thicker slab (9 holes, in PBEsol); by 0.01 eV on average and 0.08 at most with a finer k-mesh (15 holes, in PBEsol); by 0.03 eV on average and 0.13 at most with a cutoff of 600 eV and exact projectors (9 holes, in r²SCAN). Between our thin slabs of one compound, the distance of the substrate's own lines from each other varies by up to about 0.4 eV (0.7 in SrTiO₃). No shift of a surface species from a free molecule was checked against measurements, and such a one also has the error of the face's vacuum level. The lines are for this coverage, and include the field of the species in the other cells. In three PBEsol tests outside metals, a quarter of the coverage moved a line by 0.14 to 0.37 eV, or 14 to 27% of the species' change to the vacuum level. A line also depends on its structure: bonds 0.02 Å shorter moved one molecule's Hf 4f by 0.22 eV.", "substrate": {"about": "Its own lines are of a hole on one atom near the clean slab's middle, which is only 4 Å under its outermost atoms, moved by their initial-state shifts to the mean of that element's atoms there.", "binding_energy_eV": {"In 3d5/2": {"r²SCAN": 449.21, "HSE06": 449.18, "PBEsol": 449.12}, "P 2p3/2": {"r²SCAN": 133.32, "HSE06": 133.34, "PBEsol": 133.51}}, "electronic_permittivity_in_the_slab's_middle_in_r²SCAN": 10.0, "change_of_the_vacuum_level_from_the_clean_face's_in_r²SCAN_eV": 0.43}, "lines": [{"line": "O 1s", "atom": "O1", "which_is": "O in Hhfac, bonded to C, and to In of the surface", "atoms_like_it_with_itself": 1, "bond_lengths_ang": {"C": [1.31], "surface In": [2.15]}, "hydrogen_bonds": ["accepted from O, 1.65 Å from the H"], "height_over_the_clean_face's_outermost_heavy_atom_ang": 1.3, "binding_energy_eV": {"r²SCAN": 536.09, "HSE06": 535.96, "PBEsol": 536.14}, "shifts": [{"from": "free Hhfac's O bonded to C", "eV": {"r²SCAN": -2.82, "HSE06": -2.96, "PBEsol": -2.8}, "initial-state_part_in_r²SCAN_eV": -1.0, "final-state_part_in_r²SCAN_eV": -1.82}], "in_r²SCAN": {"bader_charge_without_and_with_the_hole_e": [-1.24, -0.74], "species'_gain_of_bader_electrons_with_the_hole": 0.33, "correction_for_the_hole's_images_already_included_eV": 2.25}}, {"line": "C 1s", "atom": "C2", "which_is": "C in Hhfac, bonded to O and 2 C, and to P of the surface", "atoms_like_it_with_itself": 1, "bond_lengths_ang": {"O": [1.39], "C": [1.49, 1.54], "surface P": [1.97]}, "height_over_the_clean_face's_outermost_heavy_atom_ang": 1.4, "binding_energy_eV": {"r²SCAN": 291.84, "HSE06": 291.92, "PBEsol": 291.79}, "shifts": [{"from": "free Hhfac's C bonded to O and 2 C (the one at 294.33 eV in r²SCAN, 1.31, 1.36 and 1.52 Å from its heavy neighbours)", "eV": {"r²SCAN": -2.49, "HSE06": -2.56, "PBEsol": -2.47}, "initial-state_part_in_r²SCAN_eV": -0.45, "final-state_part_in_r²SCAN_eV": -2.04}], "in_r²SCAN": {"bader_charge_without_and_with_the_hole_e": [0.42, -0.6], "species'_gain_of_bader_electrons_with_the_hole": 0.62, "correction_for_the_hole's_images_already_included_eV": 2.25}}, {"line": "F 1s", "atom": "F3", "which_is": "F in Hhfac, bonded to C", "atoms_like_it_with_itself": 6, "bond_lengths_ang": {"C": [1.33]}, "height_over_the_clean_face's_outermost_heavy_atom_ang": 3.0, "binding_energy_eV": {"r²SCAN": 692.62, "HSE06": 692.6, "PBEsol": 692.57}, "shifts": [{"from": "free Hhfac's F bonded to C (the mean of 6 such atoms, at 694.49 eV in r²SCAN, which lie from 694.41 to 694.63)", "eV": {"r²SCAN": -1.87, "HSE06": -1.93, "PBEsol": -1.88}, "initial-state_part_in_r²SCAN_eV": -0.54, "final-state_part_in_r²SCAN_eV": -1.33}], "in_r²SCAN": {"bader_charge_without_and_with_the_hole_e": [-0.67, 0.06], "species'_gain_of_bader_electrons_with_the_hole": 0.18, "range_of_the_like_atoms'_initial-state_shifts_from_this_one_eV": [-0.17, 0.25], "correction_for_the_hole's_images_already_included_eV": 2.54}}, {"line": "O 1s", "atom": "O4", "which_is": "O in Hhfac, bonded to H and C", "atoms_like_it_with_itself": 1, "bond_lengths_ang": {"H": [0.99], "C": [1.39]}, "hydrogen_bonds": ["donated to O, 1.65 Å from the H"], "height_over_the_clean_face's_outermost_heavy_atom_ang": 1.2, "binding_energy_eV": {"r²SCAN": 537.22, "HSE06": 537.16, "PBEsol": 537.15}, "shifts": [{"from": "free Hhfac's O bonded to H and C", "eV": {"r²SCAN": -3.21, "HSE06": -3.25, "PBEsol": -3.24}, "initial-state_part_in_r²SCAN_eV": -1.54, "final-state_part_in_r²SCAN_eV": -1.67}], "in_r²SCAN": {"bader_charge_without_and_with_the_hole_e": [-1.21, -0.75], "species'_gain_of_bader_electrons_with_the_hole": 0.4, "correction_for_the_hole's_images_already_included_eV": 2.23}}, {"line": "C 1s", "atom": "C5", "which_is": "C in Hhfac, bonded to O and 2 C", "atoms_like_it_with_itself": 1, "bond_lengths_ang": {"O": [1.31], "C": [1.35, 1.52]}, "height_over_the_clean_face's_outermost_heavy_atom_ang": 1.8, "binding_energy_eV": {"r²SCAN": 291.09, "HSE06": 291.16, "PBEsol": 291.03}, "shifts": [{"from": "free Hhfac's C bonded to O and 2 C (the one at 294.47 eV in r²SCAN, 1.23, 1.43 and 1.54 Å from its heavy neighbours)", "eV": {"r²SCAN": -3.38, "HSE06": -3.57, "PBEsol": -3.33}, "initial-state_part_in_r²SCAN_eV": -1.4, "final-state_part_in_r²SCAN_eV": -1.98}], "in_r²SCAN": {"bader_charge_without_and_with_the_hole_e": [0.63, -0.49], "species'_gain_of_bader_electrons_with_the_hole": 0.37, "correction_for_the_hole's_images_already_included_eV": 2.31}}, {"line": "C 1s", "atom": "C6", "which_is": "C in Hhfac, bonded to 3 F and C", "atoms_like_it_with_itself": 2, "bond_lengths_ang": {"F": [1.33, 1.34, 1.37], "C": [1.52]}, "height_over_the_clean_face's_outermost_heavy_atom_ang": 2.4, "doubt": "Its energy was slow to settle, probably as electrons drifted into a level that the hole pulls down. So every functional's value may include some or all of that transfer, and a measured line may be split, or lie higher. ", "binding_energy_eV": {"r²SCAN": 296.66, "HSE06": 296.89, "PBEsol": 296.42}, "shifts": [{"from": "free Hhfac's C bonded to 3 F and C (the one at 298.76 eV in r²SCAN, 1.32, 1.34, 1.35 and 1.54 Å from its heavy neighbours)", "eV": {"r²SCAN": -2.09, "HSE06": -2.16, "PBEsol": -2.13}, "initial-state_part_in_r²SCAN_eV": -0.54, "final-state_part_in_r²SCAN_eV": -1.55}], "in_r²SCAN": {"bader_charge_without_and_with_the_hole_e": [1.82, 0.84], "species'_gain_of_bader_electrons_with_the_hole": 0.24, "range_of_the_like_atoms'_initial-state_shifts_from_this_one_eV": [0.0, 0.22], "correction_for_the_hole's_images_already_included_eV": 2.43}}, {"line": "C 1s", "atom": "C7", "which_is": "C in Hhfac, bonded to H and 2 C", "atoms_like_it_with_itself": 1, "bond_lengths_ang": {"H": [1.08], "C": [1.35, 1.49]}, "height_over_the_clean_face's_outermost_heavy_atom_ang": 1.8, "binding_energy_eV": {"r²SCAN": 289.06, "HSE06": 289.07, "PBEsol": 289.1}, "shifts": [{"from": "free Hhfac's C bonded to H and 2 C", "eV": {"r²SCAN": -2.73, "HSE06": -2.76, "PBEsol": -2.71}, "initial-state_part_in_r²SCAN_eV": -0.8, "final-state_part_in_r²SCAN_eV": -1.93}], "in_r²SCAN": {"bader_charge_without_and_with_the_hole_e": [0.13, -1.2], "species'_gain_of_bader_electrons_with_the_hole": 0.34, "correction_for_the_hole's_images_already_included_eV": 2.33}}, {"line": "In 3d5/2", "atom": "In8", "which_is": "surface In bonded to 3 P, and to O of the species", "atoms_like_it_with_itself": 1, "bond_lengths_ang": {"P": [2.53, 2.54, 2.59], "species O": [2.15]}, "height_over_the_clean_face's_outermost_heavy_atom_ang": -0.4, "binding_energy_eV": {"r²SCAN": 449.01, "HSE06": 448.97, "PBEsol": 448.93}, "shifts": [{"from": "the substrate's own line", "eV": {"r²SCAN": -0.2, "HSE06": -0.21, "PBEsol": -0.19}, "initial-state_part_in_r²SCAN_eV": -0.47, "final-state_part_in_r²SCAN_eV": 0.27}], "in_r²SCAN": {"bader_charge_without_and_with_the_hole_e": [1.09, 1.27], "correction_for_the_hole's_images_already_included_eV": 2.02}}, {"line": "P 2p3/2", "atom": "P9", "which_is": "surface P bonded to 3 In, and to C of the species", "atoms_like_it_with_itself": 1, "bond_lengths_ang": {"In": [2.56, 2.57, 2.62], "species C": [1.97]}, "height_over_the_clean_face's_outermost_heavy_atom_ang": -0.2, "binding_energy_eV": {"r²SCAN": 134.15, "HSE06": 134.22, "PBEsol": 134.25}, "shifts": [{"from": "the substrate's own line", "eV": {"r²SCAN": 0.83, "HSE06": 0.88, "PBEsol": 0.75}, "initial-state_part_in_r²SCAN_eV": 0.63, "final-state_part_in_r²SCAN_eV": 0.2}], "in_r²SCAN": {"bader_charge_without_and_with_the_hole_e": [-0.4, -0.6], "correction_for_the_hole's_images_already_included_eV": 2.07}}], "agreement_of_the_functionals": {"shifts_whose_sign_they_agree_on": 9, "shifts_whose_sign_they_disagree_on": 0, "their_mean_span": "0.10 eV, or 4% of the shifts' mean size"}, "clean_face's_top_atoms'_binding_energies_in_r²SCAN_eV": ["P bonded to 3 In, 0.0 Å deep: 133.15", "In bonded to 3 P, 0.7 Å deep: 449.51"], "structure": {"about": "In Å, with z along the outward normal. The atoms with lines are numbered, and the rest of the species and the slab's nearest atoms follow.", "cell_ang": [[12.486, 0.0, 0.0], [0.0, 11.772, 0.0], [0.0, 0.0, 23.0]], "atoms": ["O1 0.00 0.00 0.00", "C2 -1.45 -2.52 0.08", "F3 2.43 -1.96 1.67", "O4 -2.19 -1.36 -0.12", "C5 0.55 -1.09 0.48", "C6 1.92 -0.88 1.10", "C7 -0.05 -2.30 0.53", "In8 0.51 1.26 -1.67", "P9 -1.50 -3.61 -1.55", "C -2.16 -3.34 1.18", "F -1.55 -4.53 1.37", "F -3.45 -3.61 0.87", "F -2.16 -2.69 2.34", "F 2.80 -0.46 0.15", "F 1.87 0.10 2.02", "H 0.47 -3.13 1.00", "H -1.52 -0.62 -0.11", "P 2.60 2.64 -1.30", "P -1.59 2.64 -1.31", "In 0.74 -4.76 -2.00", "In -3.81 -4.67 -1.97", "P 0.55 -0.51 -3.54", "In -1.52 -1.96 -3.59", "P -5.77 -3.32 -1.31", "P 2.68 -3.41 -1.33", "In 4.65 1.34 -1.89", "In -3.63 1.32 -1.90"]}, "run_times": ["the ground state of a slab in VASP, in PBEsol and then r²SCAN, with its answer to a field (75 atoms): 1,391 s on 16 vCPUs (AMD EPYC).", "the ground state of a slab in VASP, in PBEsol and then r²SCAN and then HSE06 (75 atoms): 1,549 s on 16 vCPUs (Intel Xeon).", "a core hole of a slab in VASP, in PBEsol and then r²SCAN, 9 runs (75 atoms): 446 to 855 s each on 16 vCPUs (AMD EPYC, Intel Xeon).", "a core hole of a slab in VASP, in PBEsol and then r²SCAN and then HSE06, 9 runs (75 atoms): 1,141 to 1,884 s each on 16 vCPUs (AMD EPYC, Intel Xeon)."]}